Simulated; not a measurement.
{"formula": "Y2Pd3CuSi4", "space_group": "P-4m2", "property": "Bader charges", "method": {"name": "r²SCAN, with Bader's analysis of the density", "program": "our DFT code", "known_error": "In our tests on over 100 crystals, our DFT code's and VASP's mean charges of an element differed by 0.01 e in the median, and by about 0.3 e at most, in perchlorates, where our DFT code's match a calculation with all the electrons."}, "notes": ["Sites are numbered by element in the order of the structure's list, and are given only where an element's atoms differ by 0.05 e or more.", "A Bader charge is not an oxidation state: in a salt it's usually smaller, and in an alloy it also counts how the atoms share the space.", "Our own script averages the atoms' charges, and gives any maximum of the density on a bond between two like atoms of a non-metal or metalloid to those atoms.", "Electrons between the atoms, as in an electride, count as an atom's unless the density has a maximum there."], "structure": {"cell": {"a": 4.101, "c": 9.986}, "sites": [["Y", "2g", 0, 0.5, 0.2463], ["Pd", "1a", 0, 0, 0], ["Pd", "2g", 0, 0.5, 0.6273], ["Cu", "1b", 0.5, 0.5, 0], ["Si", "1c", 0.5, 0.5, 0.5], ["Si", "1d", 0, 0, 0.5], ["Si", "2g", 0, 0.5, 0.8685]], "relaxed_in": "r²SCAN", "starting_structure": "a calculated one from the Alexandria database"}, "values": {"mean_charges_e": {"Y": 1.77, "Pd": -1.34, "Cu": -0.26, "Si": 0.18}, "charges_of_unlike_sites_e": {"Pd1": -1.03, "Pd2": -1.49, "Si1": 0.46, "Si2": 0.45, "Si3": -0.09}, "mean_basin_volumes_Å3": {"Y": 15.2, "Pd": 20.8, "Cu": 14.3, "Si": 15.2}}, "ground_state": {"method": "r²SCAN", "program": "our DFT code", "energy_above_hull_meV_per_atom": 61, "magnetic_order": "none"}, "run_times": {"this_property": ["Our DFT code, r²SCAN single point with Bader charges (10 atoms, 576 k-points): 32 s on 4 vCPUs (AMD EPYC)."]}}